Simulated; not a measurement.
{"formula": "MgH2", "space_group": "Pbcn", "property": "band gap under pressure", "method": {"name": "r²SCAN, from cells of slightly less and more volume with the shape and atoms relaxed, at 0 K", "program": "dft", "known_error": "In our tests of r²SCAN on nine mostly stiff crystals without moments, the gap's dE/d ln V was on average 1.0 eV from the measured one and its dE/dP 7 meV per GPa, though a soft crystal's error per GPa can be many times that."}, "notes": ["The remaining notes are on the crystal's structure and ground state.", "The gap in r²SCAN is typically 20 to 30% too narrow, by our tests."], "caution": "Some of these results are doubtful; see the notes after them.", "structure": {"cell": {"a": 4.474, "b": 5.402, "c": 4.903}, "sites": [["Mg", "4c", 0, 0.1658, 0.25], ["H", "8d", 0.2281, 0.1099, 0.5804]], "relaxed_in": "r²SCAN", "starting_structure": "a calculated one from the Materials Project"}, "values": {"gap_slope_with_pressure_meV_per_GPa": 22.1, "gap_slope_with_log_volume_eV": -1.13, "least_direct_gap_slope_with_log_volume_eV": -0.17, "hydrostatic_bulk_modulus_GPa": 50.9}, "measured": ["The measured bulk modulus is 44 ± 2 GPa, at room temperature (quoted by Yartys et al., arXiv:2005.03410, 2020).", "Crystals usually soften as they warm, so a modulus that is measured at room temperature tends to lie below the true one at 0 K.", "Measured: bulk modulus 44 GPa (295 K)."], "ground_state": {"method": "r²SCAN", "program": "dft", "energy_above_hull_meV_per_atom": 0, "band_gap_eV": 4.29, "magnetic_order": "none"}, "notes_on_the_results": {"notes": ["With 2% less and more volume (steps of 0.02 in ln V), and the shape and atoms relaxed, the pressure changes by +1.05 and −0.98 GPa, which is a bulk modulus of 50.9 GPa. Each 1% of volume changes a by 0.32%, b by 0.38% and c by 0.30%.", "The r²SCAN gap changes by +22 meV when squeezed and by −24 meV when stretched, so dE/d ln V is −1.13 eV and dE/dP is 22.1 meV per GPa.", "The least direct gap changes by +3 meV when squeezed and by −4 meV when stretched, so its dE/d ln V is −0.17 eV and its dE/dP is 3.3 meV per GPa.", "A slope of under 1 eV in the volume is within the method's error, so even its sign is unsure."]}, "run_times": {"this_property": ["r²SCAN relaxation in a fixed cell, 6 runs (12 atoms, 300 k-points): from 5 s (1 step) to 8 s (3 steps) on 16 vCPUs (AMD EPYC), summing to 39 s.", "r²SCAN single point with band energies, 3 runs (12 atoms, bands at 57 k-points): from 6 s to 7 s (both of those: 96 k-points) on 4 vCPUs (AMD EPYC), summing to 19 s.", "Together these used 12 vCPU-minutes."]}}